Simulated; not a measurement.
{"molecule": "RuH(PF3)3", "what": "How hydridotris(trifluorophosphine)ruthenium ionises, takes up an electron and breaks into ions, in the gas", "formula": "HF9P3Ru", "ligands": {"PF3": "trifluorophosphine"}, "about": "Each species is calculated as one molecule in vacuum, in its lowest form found. Molecules are chosen to fill series, and some have never been made.", "series": ["The ions of MH(PF3)3, in the gas", "The ions of RuHₙ(PF3)3, in the gas", "The ions of RuH(PF3)ₙ, in the gas", "Ions by the loss of H from MH(PF3)3, in the gas", "Ions by the loss of H from RuH(PF3)ₙ, in the gas", "Ions by the loss of PF3 from MH(PF3)3, in the gas", "Ions by the loss of PF3 from RuHₙ(PF3)3, in the gas", "Ions by the loss of PF3 from RuH(PF3)ₙ, in the gas"], "method": {"program": "PySCF 2.15.1, with density fitting. Our own code converges most of its orbitals, by direct minimisation, moves the atoms, and does some of its sums in a faster order.", "structures": "Relaxed in ωB97X-D3(BJ) and def2-TZVP (def2-SVP on C and H past 12 atoms), with core potentials beyond Kr, and with diffuse s and p functions for an anion. Differences of its forces gave the harmonic vibrations. Hirshfeld's charges and spins rest on spherical, spin-restricted Hartree–Fock atoms in their ground configurations, with fractional fillings.", "search": "A neutral's shapes, conformers and spins were searched with the learned potential OrbMol-v2, and then with DFT. Each ion was relaxed in its likely spins, first in def2-SVP, from the neutral's structure, from forms that the potential proposed and, with up to 8 atoms, from stretched and bent ones. It's the lowest form that any start reached, even if its bonds changed. Other isomers weren't searched for, and may lie lower.", "energies": "Differences of single points on those structures, with all electrons and scalar relativity (X2C), in x2c-TZVPPall with diffuse s, p and d functions (on H, x2c-TZVPall with a diffuse s). Each electronic state is the lowest found in ωB97X-D3(BJ), and the other methods start from it. Open shells are unrestricted, and so is a singlet where that was found to lower it. The main method is ωB97M-V, whose VV10 term is added after convergence, and B2GP-PLYP is a double hybrid. Each species has the spin that is lowest in ωB97M-V, unless all three other functionals put another lower. PBE0, and r²SCAN more so, tend to spread a hole or an extra electron too widely, which makes such ions too stable. An anion counts only if it holds its electron, in ωB97M-V and at its own structure, since the energy of one that doesn't depends on the basis.", "shared_terms": "Every method's value includes the same spin–orbit shift, from two-component X2C with Boettger's screening, in a split-valence basis, with 30% exact and 70% non-collinear Slater exchange, whose spin part is scaled where a transition metal's spin would otherwise change. In tests that scaling itself lowered a state by up to 0.14 eV (2% of an ionisation energy), and which states had it isn't recorded. The shift can also miss much of a degenerate level's lowering, which matters most in small radicals of heavy metals. Adiabatic values and thresholds are for 0 K, with the same unscaled zero-point energies. Vertical ones have none. An affinity is positive where the anion lies below the neutral.", "neutrals_whose_search_was_refined_in_PBE0-D3(BJ)_in_dft": ["Ru(PF3)3", "PF3"]}, "checks_against_measurements": ["On 24 measured vertical ionisation energies of transition metals' compounds (d⁰ and d¹⁰ halides and oxides, metallocenes and two carbonyls), ωB97M-V is off by a mean of 0.22 eV (2.3%), which passes the limit of 5% that was set beforehand, as do its trends. It had no case like this one, so this counts as unchecked.", "On 23 measured adiabatic ionisation energies of transition metals' compounds (small oxides, carbonyls, Cp compounds and three monofluorides), ωB97M-V is off by a mean of 0.22 eV (2.9%), which passes the limit of 5% that was set beforehand, as do its trends. It had no case like this one, so this counts as unchecked.", "On 36 measured adiabatic electron affinities of transition metals' compounds (mostly oxides and carbonyls, with only two halides), ωB97M-V is off by a mean of 0.20 eV (9.8%), which passes the limit of 12% that was set beforehand, as do its trends. It had no case like this one, so this counts as unchecked.", "On 14 measured vertical detachment energies (two thirds of them of metal halides' closed-shell anions), ωB97M-V is off by a mean of 0.13 eV (2.7%), but that is too few to judge. It gave no value for 1 more. Its mean signed error is -2.0%, and its largest is 0.22 eV. Its differences between related molecules are 17% off, and 5 of the 5 that are clearly not zero have the right sign. The other methods' mean errors are PBE0-D3(BJ) 11.1% on 14, r²SCAN-D4 15.0% on 14, B2GP-PLYP-D3(BJ) 5.4% on 14, CCSD(T) 1.2% on 14.", "On 16 measured thresholds of dissociative ionisation (of halomethanes, three hydrides and three carbonyls), ωB97M-V is off by a mean of 0.25 eV (2.1%), which passes the limit of 3% that was set beforehand, as do its trends. It had no case like this one, so this counts as unchecked.", "Vertical affinities and the other thresholds have no check of their own."], "check_of_the_search": "120 of these molecules, of up to 25 atoms, were drawn at random and calculated again from other starts, with twice the search. Of 63 main-group ones, 59 kept their ionisation energies and adiabatic affinity within 0.05 eV (about 0.5% of an ionisation energy), and in 1 a value changed by over 0.2 eV or only one search found the ion. Of 57 with a transition metal, 54 kept their ionisation energies and adiabatic affinity within 0.05 eV (about 0.5% of an ionisation energy), and in none a value changed by over 0.2 eV or only one search found the ion.", "check_in_a_second_code": "Psi4 1.11 repeated ωB97M-V's single points for 56 small molecules drawn at random, from its own first guess and with no search for the electronic state. Of 99 adiabatic ionisation energies and affinities, 88 agree within 0.02 eV (about 0.2% of an ionisation energy, or 1% of an affinity), and 9 differ by over 0.1 eV. In 8 of those Psi4's total energies are the higher, as they would be if it stopped in a higher state. The median difference is 0.3 meV. ", "doubts": ["Some of these results are doubtful; see the notes after them."], "ionisation": {"vertical_ionisation_energy": {"eV": {"ωB97M-V": 8.17, "PBE0-D3(BJ)": 8.21, "r²SCAN-D4": 8.11, "B2GP-PLYP-D3(BJ)": 8.31}, "agreement": "They agree on its sign, and span 0.20 eV (2% of ωB97M-V's).", "of_which_eV": {"spin–orbit": 0.0}}, "adiabatic_ionisation_energy": {"eV": {"ωB97M-V": 7.21, "PBE0-D3(BJ)": 7.24, "r²SCAN-D4": 7.24, "B2GP-PLYP-D3(BJ)": 7.27}, "agreement": "They agree on its sign, and span 0.06 eV (1% of ωB97M-V's).", "of_which_eV": {"zero-point": 0.06, "spin–orbit": 0.0}}, "the_ion's_relaxation_from_the_neutral's_structure_in_ωB97M-V_eV": -1.03, "the_orbital_that_is_emptied_in_ωB97M-V": {"percent_on": {"Ru 4d": 51, "P 3p": 18, "P 3s": 16, "F 2p": 8, "beyond the free atoms' filled and partly filled shells": 7}, "rms_radius_Å": 1.8, "without_that_electron_it_is_a": "singlet"}}, "attachment": {"vertical_electron_affinity": {"eV": {"ωB97M-V": 2.12, "PBE0-D3(BJ)": 2.05, "r²SCAN-D4": 1.97, "B2GP-PLYP-D3(BJ)": 2.41}, "agreement": "They agree on its sign, and span 0.44 eV (21% of ωB97M-V's).", "of_which_eV": {"spin–orbit": 0.0}}, "adiabatic_electron_affinity": {"eV": {"ωB97M-V": 2.86, "PBE0-D3(BJ)": 2.84, "r²SCAN-D4": 2.87, "B2GP-PLYP-D3(BJ)": 3.2}, "agreement": "They agree on its sign, and span 0.36 eV (13% of ωB97M-V's).", "of_which_eV": {"zero-point": 0.05, "spin–orbit": 0.0}}, "anion's_vertical_detachment_energy": {"eV": {"ωB97M-V": 3.72, "PBE0-D3(BJ)": 3.69, "r²SCAN-D4": 3.63, "B2GP-PLYP-D3(BJ)": 4.1}, "agreement": "They agree on its sign, and span 0.47 eV (13% of ωB97M-V's).", "of_which_eV": {"spin–orbit": -0.01}}, "the_ion's_relaxation_from_the_neutral's_structure_in_ωB97M-V_eV": -0.69, "the_extra_electron's_orbital_in_the_relaxed_anion_in_ωB97M-V": {"percent_on": {"Ru 4d": 60, "P 3p": 17, "P 3s": 10, "F 2p": 7, "beyond the free atoms' filled and partly filled shells": 5}, "rms_radius_Å": 1.7, "without_that_electron_it_is_a": "doublet"}}, "breaking": {"a_threshold_is": "The least energy that an electron has to bring, for two parts at rest in their lowest forms. An ion can appear later than that, since no barrier or rate of breaking is calculated, and attachment happens only at the molecule's resonances, which aren't calculated either. A negative threshold means that the step gives out energy. To break a bond into neutrals or an ion pair, an electron usually has to excite the molecule first, which can take several eV more than the energy given. Only the breaks that are listed were calculated, and another, such as one within a ligand or the loss of H2 or HX, may need less.", "breaks": [{"parts": [{"species": "Ru(PF3)3", "name": "tris(trifluorophosphine)ruthenium", "spins": {"Ru(PF3)3": "singlet", "Ru(PF3)3⁺": "doublet", "Ru(PF3)3⁻": "doublet"}, "in_ωB97M-V_eV": {"adiabatic ionisation energy": 7.24, "adiabatic electron affinity": 2.54}}, {"species": "H", "name": "hydrogen atom", "spins": {"H": "doublet", "H⁺": "singlet", "H⁻": "singlet"}, "in_ωB97M-V_eV": {"adiabatic ionisation energy": 13.45, "adiabatic electron affinity": 0.76}}], "thresholds": [{"bond dissociation energy at 0 K": "RuH(PF3)3 → Ru(PF3)3 + H", "eV": {"ωB97M-V": 2.85, "PBE0-D3(BJ)": 2.76, "r²SCAN-D4": 2.81, "B2GP-PLYP-D3(BJ)": 2.59}, "agreement": "They agree on its sign, and span 0.26 eV (9% of ωB97M-V's).", "of_which_eV": {"zero-point": -0.2, "spin–orbit": 0.0}}, {"dissociative ionisation": "e⁻ + RuH(PF3)3 → Ru(PF3)3⁺ + H + 2 e⁻", "eV": {"ωB97M-V": 10.09, "PBE0-D3(BJ)": 10.06, "r²SCAN-D4": 10.19, "B2GP-PLYP-D3(BJ)": 10.25}, "agreement": "They agree on its sign, and span 0.19 eV (2% of ωB97M-V's).", "of_which_eV": {"zero-point": -0.18, "spin–orbit": 0.0}, "dissociation_energy_of_RuH(PF3)3⁺_into_these_in_ωB97M-V_eV": 2.88}, {"dissociative ionisation": "e⁻ + RuH(PF3)3 → Ru(PF3)3 + H⁺ + 2 e⁻", "eV": {"ωB97M-V": 16.3, "PBE0-D3(BJ)": 16.4, "r²SCAN-D4": 16.42, "B2GP-PLYP-D3(BJ)": 16.16}, "agreement": "They agree on its sign, and span 0.26 eV (2% of ωB97M-V's).", "of_which_eV": {"zero-point": -0.2, "spin–orbit": 0.0}, "dissociation_energy_of_RuH(PF3)3⁺_into_these_in_ωB97M-V_eV": 9.09}, {"dissociative attachment": "e⁻ + RuH(PF3)3 → Ru(PF3)3⁻ + H", "eV": {"ωB97M-V": 0.31, "PBE0-D3(BJ)": 0.22, "r²SCAN-D4": 0.23, "B2GP-PLYP-D3(BJ)": -0.06}, "agreement": "They disagree on its sign, and span 0.37 eV (119% of ωB97M-V's).", "of_which_eV": {"zero-point": -0.26, "spin–orbit": 0.0}, "dissociation_energy_of_RuH(PF3)3⁻_into_these_in_ωB97M-V_eV": 3.18}, {"dissociative attachment": "e⁻ + RuH(PF3)3 → Ru(PF3)3 + H⁻", "eV": {"ωB97M-V": 2.09, "PBE0-D3(BJ)": 2.18, "r²SCAN-D4": 2.13, "B2GP-PLYP-D3(BJ)": 2.08}, "agreement": "They agree on its sign, and span 0.10 eV (5% of ωB97M-V's).", "of_which_eV": {"zero-point": -0.2, "spin–orbit": 0.0}, "dissociation_energy_of_RuH(PF3)3⁻_into_these_in_ωB97M-V_eV": 4.95}, {"ion pair": "e⁻ + RuH(PF3)3 → Ru(PF3)3⁺ + H⁻ + e⁻", "eV": {"ωB97M-V": 9.33, "PBE0-D3(BJ)": 9.48, "r²SCAN-D4": 9.52, "B2GP-PLYP-D3(BJ)": 9.74}, "agreement": "They agree on its sign, and span 0.41 eV (4% of ωB97M-V's).", "of_which_eV": {"zero-point": -0.18, "spin–orbit": 0.0}}]}, {"parts": [{"species": "RuH(PF3)2", "name": "hydridobis(trifluorophosphine)ruthenium", "spins": {"RuH(PF3)2": "doublet", "RuH(PF3)2⁺": "singlet", "RuH(PF3)2⁻": "singlet"}, "in_ωB97M-V_eV": {"adiabatic ionisation energy": 7.11, "adiabatic electron affinity": 2.16}}, {"species": "PF3", "name": "phosphorus trifluoride", "spins": {"PF3": "singlet", "PF3⁺": "doublet", "PF3⁻": "doublet"}, "in_ωB97M-V_eV": {"adiabatic ionisation energy": 11.4, "adiabatic electron affinity": -0.36}}], "thresholds": [{"bond dissociation energy at 0 K": "RuH(PF3)3 → RuH(PF3)2 + PF3", "eV": {"ωB97M-V": 1.61, "PBE0-D3(BJ)": 1.75, "r²SCAN-D4": 1.79, "B2GP-PLYP-D3(BJ)": 1.82}, "agreement": "They agree on its sign, and span 0.21 eV (13% of ωB97M-V's).", "of_which_eV": {"zero-point": -0.06, "spin–orbit": 0.0}}, {"dissociative ionisation": "e⁻ + RuH(PF3)3 → RuH(PF3)2⁺ + PF3 + 2 e⁻", "eV": {"ωB97M-V": 8.72, "PBE0-D3(BJ)": 8.88, "r²SCAN-D4": 8.9, "B2GP-PLYP-D3(BJ)": 8.96}, "agreement": "They agree on its sign, and span 0.24 eV (3% of ωB97M-V's).", "of_which_eV": {"zero-point": 0.0, "spin–orbit": 0.0}, "dissociation_energy_of_RuH(PF3)3⁺_into_these_in_ωB97M-V_eV": 1.51}, {"dissociative ionisation": "e⁻ + RuH(PF3)3 → RuH(PF3)2 + PF3⁺ + 2 e⁻", "eV": {"ωB97M-V": 13.01, "PBE0-D3(BJ)": 12.93, "r²SCAN-D4": 12.81, "B2GP-PLYP-D3(BJ)": 13.07}, "agreement": "They agree on its sign, and span 0.26 eV (2% of ωB97M-V's).", "of_which_eV": {"zero-point": -0.03, "spin–orbit": 0.0}, "dissociation_energy_of_RuH(PF3)3⁺_into_these_in_ωB97M-V_eV": 5.8}, {"dissociative attachment": "e⁻ + RuH(PF3)3 → RuH(PF3)2⁻ + PF3", "eV": {"ωB97M-V": -0.55, "PBE0-D3(BJ)": -0.39, "r²SCAN-D4": -0.39, "B2GP-PLYP-D3(BJ)": -0.63}, "agreement": "They agree on its sign, and span 0.24 eV (44% of ωB97M-V's).", "of_which_eV": {"zero-point": -0.11, "spin–orbit": 0.0}, "dissociation_energy_of_RuH(PF3)3⁻_into_these_in_ωB97M-V_eV": 2.32}, {"dissociative attachment": "e⁻ + RuH(PF3)3 → RuH(PF3)2 + PF3⁻", "eV": {"ωB97M-V": 1.97, "PBE0-D3(BJ)": 1.96, "r²SCAN-D4": 1.96, "B2GP-PLYP-D3(BJ)": 2.16}, "agreement": "They agree on its sign, and span 0.20 eV (10% of ωB97M-V's).", "of_which_eV": {"zero-point": -0.14, "spin–orbit": 0.0}, "dissociation_energy_of_RuH(PF3)3⁻_into_these_in_ωB97M-V_eV": 4.84}, {"ion pair": "e⁻ + RuH(PF3)3 → RuH(PF3)2⁺ + PF3⁻ + e⁻", "eV": {"ωB97M-V": 9.08, "PBE0-D3(BJ)": 9.09, "r²SCAN-D4": 9.06, "B2GP-PLYP-D3(BJ)": 9.3}, "agreement": "They agree on its sign, and span 0.24 eV (3% of ωB97M-V's).", "of_which_eV": {"zero-point": -0.08, "spin–orbit": 0.0}}]}], "notes": ["In ωB97M-V the lowest dissociative ionisation here is e⁻ + RuH(PF3)3 → RuH(PF3)2⁺ + PF3 + 2 e⁻, at 8.72 eV. It's the lowest in the other methods too.", "In ωB97M-V the lowest dissociative attachment here is e⁻ + RuH(PF3)3 → RuH(PF3)2⁻ + PF3, at -0.55 eV. It's the lowest in the other methods too."]}, "structures": [{"species": "RuH(PF3)3", "spin": "doublet", "⟨S²⟩_in_ωB97M-V": 0.75, "spins_relaxed": ["doublet", "quartet"], "starts_relaxed": {"by the learned potential": 22, "by DFT": 8}, "in_ωB97X-D3(BJ)": {"parts": [{"part": "Ru", "count": 1, "Hirshfeld_charge_e": 0.09, "Hirshfeld_spin": 0.7}, {"part": "H", "count": 1, "distances_Å": {"Ru–H": 1.636}, "Hirshfeld_charge_e": -0.1, "Hirshfeld_spin": 0.0}, {"part": "PF3", "count": 2, "distances_Å": {"Ru–P": 2.154}, "Hirshfeld_charge_e": 0.01, "Hirshfeld_spin": 0.13}, {"part": "PF3", "count": 1, "distances_Å": {"Ru–P": 2.235}, "Hirshfeld_charge_e": -0.01, "Hirshfeld_spin": 0.04}], "angles_degrees": {"H–Ru–P": [81, 177], "P–Ru–P": [97, 102]}, "zero_point_energy_eV": 1.096, "atoms_Å": "Ru 0.000 0.000 0.000; H -0.606 -0.210 1.505; F -0.831 -2.993 0.677; P -1.077 -1.835 -0.337; F -0.844 -2.659 -1.649; F -2.642 -1.871 -0.335; F 1.659 -1.068 -2.580; P 0.868 0.168 -2.052; F -0.060 0.381 -3.295; F 1.928 1.271 -2.390; F 3.021 -1.165 0.135; P 1.791 -0.690 0.979; F 1.659 -1.956 1.878; F 2.565 0.217 1.994"}}, {"species": "RuH(PF3)3⁺", "spin": "singlet", "spins_relaxed": ["singlet", "triplet"], "starts_relaxed": {"by the learned potential": 26, "by DFT": 4}, "in_ωB97X-D3(BJ)": {"parts": [{"part": "Ru", "count": 1, "Hirshfeld_charge_e": 0.27}, {"part": "H", "count": 1, "distances_Å": {"Ru–H": 1.539}, "Hirshfeld_charge_e": -0.02}, {"part": "PF3", "count": 1, "distances_Å": {"Ru–P": 2.126}, "Hirshfeld_charge_e": 0.25}, {"part": "PF3", "count": 2, "distances_Å": {"Ru–P": 2.286}, "Hirshfeld_charge_e": 0.25}], "angles_degrees": {"H–Ru–P": [84, 85], "P–Ru–P": [91, 168]}, "zero_point_energy_eV": 1.159, "atoms_Å": "Ru 0.000 0.000 0.000; H 0.389 1.012 -1.092; F -2.604 1.614 -0.746; P -1.977 0.210 -0.753; F -2.240 -0.213 -2.209; F -3.054 -0.599 -0.009; F 1.006 2.222 2.123; P -0.252 1.853 1.315; F -0.548 3.172 0.588; F -1.341 1.864 2.404; F 1.946 -2.082 -1.525; P 0.497 -1.565 -1.592; F -0.304 -2.879 -1.642; F 0.401 -1.103 -3.052"}}, {"species": "RuH(PF3)3⁻", "spin": "singlet", "spins_relaxed": ["singlet", "triplet"], "starts_relaxed": {"by the learned potential": 21, "by DFT": 4}, "in_ωB97X-D3(BJ)": {"parts": [{"part": "Ru", "count": 1, "Hirshfeld_charge_e": -0.1}, {"part": "H", "count": 1, "distances_Å": {"Ru–H": 1.663}, "Hirshfeld_charge_e": -0.13}, {"part": "PF3", "count": 2, "distances_Å": {"Ru–P": 2.119}, "Hirshfeld_charge_e": -0.28}, {"part": "PF3", "count": 1, "distances_Å": {"Ru–P": 2.16}, "Hirshfeld_charge_e": -0.22}], "angles_degrees": {"H–Ru–P": [82, 178], "P–Ru–P": [96, 97, 124]}, "zero_point_energy_eV": 1.042, "atoms_Å": "Ru 0.000 0.000 0.000; H -0.601 -0.243 1.532; F -1.214 -2.892 0.424; P -1.332 -1.580 -0.467; F -1.250 -2.353 -1.862; F -2.941 -1.582 -0.429; F 1.580 -0.970 -2.676; P 0.812 0.231 -1.989; F -0.101 0.560 -3.255; F 1.916 1.327 -2.341; F 3.195 -0.568 0.166; P 1.855 -0.280 0.985; F 1.982 -1.568 1.909; F 2.578 0.678 2.058"}}], "notes_on_the_results": {"doubts": ["The triplet of Ru(PF3)3 lies too close to its singlet to be sure of its spin."]}, "run_times": ["search over shapes, conformers and spins, with the learned potential OrbMol-v2, 2 runs (10 to 14 atoms): 22 s each on 4 vCPUs (AMD EPYC, Intel Xeon).", "ωB97X-D3(BJ) relaxations of a neutral species, with its vibrations, and its single points in four functionals and with spin–orbit coupling, and its ions at that structure, its Hartree–Fock orbitals and its dipole in small fields, in PySCF, 2 runs (13 to 14 atoms): 1,800 to 3,802 s each on 16 vCPUs (AMD EPYC).", "search over the ions' shapes, conformers and spins, with the learned potential OrbMol-v2, 4 runs (4 to 14 atoms): 19 to 52 s each on 4 vCPUs (AMD EPYC, Intel Xeon).", "ωB97X-D3(BJ) relaxations of a cation, with its vibrations, and its single points in four functionals and with spin–orbit coupling, in PySCF, 2 runs (13 to 14 atoms): 1,689 to 2,431 s each on 16 vCPUs (AMD EPYC).", "ωB97X-D3(BJ) relaxations of an anion, with its vibrations, and its single points in four functionals and with spin–orbit coupling, in PySCF, 2 runs (13 to 14 atoms): 3,066 to 3,611 s each on 16 vCPUs (AMD EPYC).", "ωB97X-D3(BJ) relaxations of a neutral species, with its vibrations, and its single points in four functionals and with spin–orbit coupling, and its ions at that structure, its Hartree–Fock orbitals and its dipole in small fields, in PySCF, 2 runs (1 to 4 atoms): 6 to 63 s each on 4 vCPUs (AMD EPYC).", "ωB97X-D3(BJ) relaxations of a cation, with its vibrations, and its single points in four functionals and with spin–orbit coupling, in PySCF, 2 runs (1 to 4 atoms): 4 to 135 s each on 4 vCPUs (AMD EPYC).", "ωB97X-D3(BJ) relaxations of an anion, with its vibrations, and its single points in four functionals and with spin–orbit coupling, in PySCF, 2 runs (1 to 4 atoms): 4 to 226 s each on 4 vCPUs (AMD EPYC).", "ωB97X-D3(BJ) relaxations of a neutral species, with its vibrations, and its single points in four functionals and with spin–orbit coupling, and its ions at that structure, its Hartree–Fock orbitals and its dipole in small fields, in PySCF (10 atoms): 3,282 s on 8 vCPUs (AMD EPYC).", "ωB97X-D3(BJ) relaxations of a cation, with its vibrations, and its single points in four functionals and with spin–orbit coupling, in PySCF (10 atoms): 1,273 s on 8 vCPUs (AMD EPYC).", "ωB97X-D3(BJ) relaxations of an anion, with its vibrations, and its single points in four functionals and with spin–orbit coupling, in PySCF (10 atoms): 2,487 s on 8 vCPUs (AMD EPYC)."]}